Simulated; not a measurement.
{"formula": "Ti6AuSn", "space_group": "Pm-3", "property": "magnetic ground state among collinear orders", "method": {"name": "r²SCAN", "program": "dft", "known_error": "On metals with no moment on V to Ni or in an f shell in our tests, it told rightly whether a magnet has a net moment or is an antiferromagnet in 4 of 7, gave moments to 7 of 18 that have no magnetic order, and made weak magnets' moments several times too large. Its competing phases and elements may have used one too. Put on one zero, their energies agreed within 0.13 meV per atom in nine of ten, but about one magnetic run in fifty ended in another state."}, "notes": ["The moments are spins alone, and a site's is that within a sphere whose radius is about 0.4 of its atom's shortest bond.", "The values with spin–orbit coupling rest on a further run, with no atom moved and the spins started along c. All the others leave it out."], "caution": "Some of these results are doubtful; see the notes after them.", "structure": {"cell": {"a": 5.153}, "sites": [["Ti", "6f", 0.2431, 0, 0.5], ["Au", "1a", 0, 0, 0], ["Sn", "1b", 0.5, 0.5, 0.5]], "relaxed_in": "r²SCAN", "starting_structure": "a calculated one from the Open Quantum Materials Database"}, "values": {"magnetic_order": "antiferromagnetic", "kind_of_order_is_decided_in_this_method": true, "net_moment_μB_per_formula_unit": 0.0, "site_moments_μB": {"Ti": [0.38, -0.38, 0.09, -0.09, 0.0]}, "with_spin_orbit": {"sizes_of_spin_moments_μB": {"Ti": {"from": 0.0, "to": 0.38}}}, "without_it_on_the_same_k_points": {"sizes_of_spin_moments_μB": {"Ti": {"from": 0.0, "to": 0.38}}}, "list_of_orders": [{"order": "the ground state's order (spins opposed in all of the Ti–Ti pairs at 2.64 Å)", "energy_meV_per_magnetic_atom": -5.8}, {"order": "spins opposed in all of the Ti–Ti pairs at 2.64 Å and half at 3.15 Å", "energy_meV_per_magnetic_atom": -1.1}, {"order": "no moments", "energy_meV_per_magnetic_atom": 0}]}, "ground_state": {"method": "r²SCAN", "program": "dft", "energy_above_hull_meV_per_atom": 10}, "notes_on_the_results": {"notes": ["By their coarse meshes of k-points, the list's energies can be several meV off.", "Spins are parallel out to 2.51 Å, and opposed in all of the Ti–Ti pairs at 2.65 Å. The spins form (110) layers 1.9 Å apart, two up and two down. Only some starts reach its moments, and DFT often gives such a metal moments that the real one lacks, so this one's may not be real.", "This is the lowest state found from 12 collinear starts. The list's distances and energies, per magnetic atom, are from rougher runs with fewer k-points, on the structure relaxed from parallel spins. With the two compared states relaxed and with the full k-points, this state lies 5.5 meV per magnetic atom below the state without moments. The atoms that count as magnetic here are 1/3 of the Ti.", "In its magnetic order, a distortion strains the crystal by up to 0.2%, which is averaged out in the structure that is given."]}}